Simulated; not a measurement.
{"formula": "Ca2Zn3Si", "space_group": "Fmmm", "property": "orbital make-up of the electronic states", "method": {"name": "r²SCAN, with Löwdin's projections of the states", "program": "our DFT code", "known_error": "In our tests on 61 crystals, our DFT code and VASP agreed within 0.05 eV on a centre and 1 point on a share nine times in ten, but another choice of orbitals often changes a share by 10 to 60% of itself, and typically moves a centre by 0.1 eV, or by 0.3 for an early metal's d and 0.7 for a metal's p."}, "notes": ["Our DFT code projects the states on free atoms' orbitals, made orthogonal by Löwdin's method, and our own script averages over energy, so counts and shares are approximate.", "A shell's centre is the mean energy of the middle 80% of its filled states, over all its element's atoms, and its marks are the means around their 10% and 90% points. Its count includes its share of the bonds, so a formally empty shell has one too.", "In our tests against measurement (in arXiv:1505.05245 and arXiv:2007.11150), r²SCAN put the d states of Zn and Cd 1.6 to 3.2 eV too high.", "Energies are from the Fermi level, and states are counted down to −17 eV. A shell may have gaps between its marks, so its centre is a mean and needn't be a level. Weight in a distant band can pull a mark far out, and the centre too.", "Densities of states are of both spins, and are converged to about 5%, except beside narrow peaks and in dips. Those at the Fermi level are averaged over about 0.1 eV, so beside a steep edge they take in its tail.", "The empty d shell of Ca is projected on for the shares, and not for the counts.", "The d shell of Ca is wide enough to take in part of the neighbours' states, so its weight at the Fermi level can be too high."], "caution": "Some of these results are doubtful; see the notes after them.", "values": {"filled_shells": {"Zn 3d": {"electrons_per_atom": 10.0, "centre_eV": -7.34, "lower_mark_eV": -7.7, "upper_mark_eV": -7.0}, "Si 3p": {"electrons_per_atom": 4.2, "centre_eV": -2.22, "lower_mark_eV": -5.3, "upper_mark_eV": -0.7}}, "states_at_the_fermi_level_per_eV_per_atom": 0.51, "mean_states_per_eV_per_atom_in_ranges_from_the_fermi_level": {"−1.5 to 0 eV": 0.46, "−0.3 to 0 eV": 0.51, "0 to 0.3 eV": 0.36, "0 to 1.5 eV": 0.37}, "shares_at_the_fermi_level_percent": {"Ca 3d": 39, "Si 3p": 15, "Zn 3d": 1, "the rest": 45}, "states_at_the_fermi_level_per_eV_per_atom_of_its_element": {"Ca 3d": 0.59, "Zn 3d": 0.008, "Si 3p": 0.46}}, "structure": {"cell": {"a": 7.467, "b": 8.794, "c": 15.146}, "sites": [["Ca", "8f", 0.25, 0.25, 0.25], ["Ca", "8g", 0.2429, 0, 0], ["Zn", "8i", 0, 0, 0.1691], ["Zn", "16m", 0, 0.2451, 0.4163], ["Si", "8i", 0, 0, 0.3354]], "relaxed_in": "r²SCAN", "starting_structure": "a calculated one from the Alexandria database"}, "ground_state": {"method": "r²SCAN", "program": "our DFT code", "energy_above_hull_meV_per_atom": 40, "magnetic_order": "none"}, "notes_on_the_results": {"notes": ["Within 1.5 eV of the Fermi level the density of states, per eV and atom and averaged over about 0.1 eV, is highest (0.70) at −1.45 eV. It stays above half of that from −2.18 to −1.18 eV, which reaches beyond those 1.5 eV. Within 1.5 eV of the Fermi level it is lowest (0.24) at +0.35 eV.", "The rest of the states lies in shells that aren't named, such as most elements' outer s, or in no orbital, as between the atoms. At the Fermi level it is so large that the named shells are a poor description. Most metals' empty p shells aren't projected on, so their neighbours' counts and shares take in part of that weight."]}, "run_times": {"this_property": ["Our DFT code, r²SCAN single point with density of states, 2 runs (12 atoms, 7×7×7 k-mesh, 13×13×13 k-mesh for the density of states): 35 to 38 s each on 16 vCPUs (AMD EPYC).", "Of these, the runs added for the analysis of the shells (methods run: r²SCAN) used 10 vCPU-minutes.", "Of these, the runs added for the analysis of the Fermi level (methods run: r²SCAN) used 9.3 vCPU-minutes.", "A calculation may also rest on runs that weren't added for it."]}}